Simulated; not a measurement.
{"formula": "Lu2Zr2O7", "space_group": "C2/m", "property": "lattice thermal conductivity", "of": {"temperature_K": 300}, "method": {"name": "the phonons' Boltzmann equation by relaxation times, with three-phonon and isotope scattering, and wave-like tunnelling between branches, on forces from r²SCAN", "program": "The DFT code and phono3py 4.13, with our own scripts for the force constants", "known_error": "In our tests near 300 K, some in PBEsol, crystals that were too anharmonic for this method or had imaginary modes came out at 0.3 to 4 times the measured value."}, "notes": ["The crystal is taken as perfectly ordered, and any mixing of its elements on one kind of site, as in a solid solution, would usually lower the conductivity, and greatly if their masses differ widely.", "An element's sites are numbered in the order in which the structure lists them.", "Wavevectors q are in the reciprocal axes of the conventional cell.", "The remaining notes are on the crystal's structure and ground state.", "The gap in r²SCAN is typically 20 to 30% too narrow, by our tests."], "caution": "Some of these results are doubtful; see the notes after them.", "values": {"conductivity_W_per_m_K": null}, "structure": {"cell": {"a": 6.856, "b": 9.274, "c": 5.538, "beta": 100}, "sites": [["Lu", "4g", 0, 0.3102, 0], ["Zr", "4i", 0.2572, 0, 0.3993], ["O", "2c", 0, 0, 0.5], ["O", "4i", 0.4422, 0, 0.7356], ["O", "8j", 0.2323, 0.1775, 0.1991]], "relaxed_in": "r²SCAN", "starting_structure": "a calculated one from the Alexandria database"}, "ground_state": {"method": "r²SCAN", "program": "dft", "energy_above_hull_meV_per_atom": 133, "magnetic_order": "none"}, "notes_on_the_results": {"notes": ["The conductivity isn't settled, since the fitted force constants give imaginary phonons, among them a long sound wave of 5i cm⁻¹ at q = (1/9, 0, −1/9) (in the Brillouin zone of C2/m), moving the atoms mostly along b, with 53% of its kinetic energy on Lu, 28% on Zr and 18% on O (12% on O3), which may be the fit's error or a real instability.", "With the imaginary modes simply left out, phono3py gives 4.2 W/(m K) at 300 K, as a mean over directions, with principal values from 3.7 to 4.8. That is by relaxation times and tunnelling, and without four-phonon scattering. It may be far off, and counts as no value. In our test in DFT, five real crystals with modes of up to 110i cm⁻¹ came out at 0.3 to 1.9 times their measured conductivities.", "A separate calculation of its harmonic spectrum, by frozen waves, found no imaginary mode at its own wavevectors.", "The remaining notes are on the crystal's structure and ground state.", "Another structure of this formula, one built by analogy with a form of Gd₂Zr₂O₇, in space group Fd-3m, lies 26 meV per atom below the crystal."]}, "run_times": {"this_property": ["Drawing of randomly displaced supercells: 2 s on 4 vCPUs (AMD EPYC).", "r²SCAN single point, 88 runs: from 13 s (33 atoms, 6 k-points) to 33 s (44 atoms, 2×2×2 k-mesh) on 4 vCPUs (AMD EPYC), summing to 31 min.", "r²SCAN single point, 44 runs: from 9 s (55 atoms, 6 k-points) to 23 s (55 atoms, 9 k-points) on 16 vCPUs (AMD EPYC), summing to 10 min.", "r²SCAN DFPT permittivity and Born charges with their ground state (11 atoms, 60 k-points, further k-points of its own for the field's response): 13 s on 16 vCPUs (AMD EPYC).", "phono3py, harmonic phonons, after a fit of force constants to given forces (11 atoms, 810 q-points): 60 s on 16 vCPUs (Intel Xeon).", "phono3py, phonon Boltzmann transport by relaxation times with three-phonon scattering, after a fit of force constants to given forces (11 atoms, 810 q-points): 4.2 min on 16 vCPUs (AMD EPYC).", "Together these used 6.2 vCPU-hours."]}}